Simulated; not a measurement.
{"formula": "Y3Ag3Zn2", "space_group": "P-62m", "property": "electric field gradients and quadrupole couplings", "method": {"name": "r²SCAN", "program": "dft", "known_error": "In our tests on 74 crystals, 83 quadrupole couplings of various elements lay typically 10% from the measured ones, and within 25% four times in five, though small ones can be far off."}, "notes": ["The gradients are for atoms at rest. Vzz is the tensor's principal value of largest size. A coupling is the size of eQVzz/h, for the isotope's tabulated quadrupole moment Q (Stone, IAEA, INDC(NDS)-0833, 2021)."], "caution": "Some of these results are doubtful; see the notes after them.", "values": {"sites": {"Y": {"Vzz_1e21_V_per_m2": 5.12, "asymmetry": 0.21}, "Ag": {"Vzz_1e21_V_per_m2": 14.9, "asymmetry": 0.01}, "Zn": {"Vzz_1e21_V_per_m2": 1.02, "asymmetry": 0.0, "Vzz_axis": "along c", "isotope": "67Zn", "quadrupole_coupling_size_MHz": 3.0, "highest_NQR_line_MHz": 0.9}}}, "structure": {"cell": {"a": 7.216, "c": 3.902}, "sites": [["Y", "3f", 0.3861, 0, 0], ["Ag", "3g", 0.7609, 0, 0.5], ["Zn", "2d", "1/3", "2/3", 0.5]], "relaxed_in": "r²SCAN", "starting_structure": "a calculated one from the Alexandria database"}, "ground_state": {"method": "r²SCAN", "program": "dft", "energy_above_hull_meV_per_atom": 88, "magnetic_order": "none"}, "notes_on_the_results": {"notes": ["At Y and Ag, a coarser mesh of k-points may change the gradient by up to a quarter, or by 0.04 × 10²¹ V/m² where it is small."]}, "run_times": {"this_property": ["r²SCAN single point with electric field gradients (8 atoms, 3,024 k-points): 19 s on 16 vCPUs (AMD EPYC).", "r²SCAN single point with electric field gradients (8 atoms, 1,296 k-points): 37 s on 4 vCPUs (Intel Xeon).", "Together these used 7.5 vCPU-minutes."]}}